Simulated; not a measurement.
{"formula": "RbCuGaF6", "space_group": "C2", "property": "phonon spectrum", "method": {"name": "harmonic phonons by finite displacements in r²SCAN", "program": "The DFT code for the forces and phonopy 4.13 for the dynamical matrices, with our own scripts for the force constants, their interpolation and the sums", "known_error": "In our tests of r²SCAN on magnetic insulators, mostly with a U, the highest optical frequency at Γ, without any longitudinal shift, was typically 1% from the measured one and at worst 35% (17 crystals), and the entropy, which lacks the spins' part, up to 22% too low (4). Those tests had phonopy's usual interpolation, and not this one, which hasn't been tested against measurement. It's least sure for the softest sound waves, which it can make too stiff or too soft, and so for the displacements, above all in layers, chains or molecules."}, "notes": ["The force constants are from frozen waves at 6 distinct wavevectors, on a superlattice that is at least 10 Å across.", "The LO–TO splitting is from Born charges and ε∞ found by perturbation theory with PBEsol+U, on the crystal as relaxed in PBEsol+U, with a U of 7 eV on Cu, so the longitudinal modes and the highest frequency are less sure than the rest.", "The optical frequencies at Γ are without the shift of the longitudinal modes.", "The sums over the modes are given whether or not the crystal survives to each temperature, and leave out anharmonicity, thermal expansion and the spins' part.", "An instability between the calculated wavevectors could be missed, as could a weak one to a uniform strain.", "The Debye temperature is that of a Debye spectrum with the same mean frequency, and can lie far from the usual one, which rests on the sound waves.", "Wavevectors q are in the reciprocal axes of the conventional cell. After ≡ comes the shortest equivalent one.", "The remaining notes are on the crystal's structure and ground state.", "r²SCAN can choose the wrong magnetic order, or give one to a crystal that really has none."], "caution": "The crystal's structure or ground state is in some doubt; see the notes after the results.", "values": {"has_imaginary_modes": false, "highest_frequency_cm-1": 561, "optical_frequencies_at_gamma_cm-1": [74, 74, 87, 107, 127, 134, 164, 185, 189, 189, 234, 257, 270, 281, 292, 350, 359, 416, 427, 456, 457, 493, 524, 539], "highest_longitudinal_frequency_at_gamma_cm-1": 561, "frequencies_at_zone_boundary_cm-1": {"q = (1, 0, 1/2) ≡ (0, 1, 1/2)": [21, 47, 70, 87, 90, 96, 126, 129, 132, 160, 174, 181, 194, 221, 223, 284, 286, 332, 369, 371, 432, 442, 449, 477, 487, 523, 549], "q = (1, 0, 0) ≡ (0, 1, 0)": [29, 53, 69, 73, 93, 100, 125, 130, 141, 160, 175, 178, 194, 221, 221, 284, 287, 322, 359, 374, 428, 439, 452, 483, 494, 520, 558], "q = (0, 0, 1/2)": [38, 40, 62, 66, 67, 95, 118, 129, 132, 158, 182, 189, 189, 239, 257, 270, 285, 293, 352, 360, 418, 427, 457, 480, 492, 539, 552], "q = (1/2, 1/2, 1/2)": [39, 44, 66, 70, 87, 97, 117, 139, 154, 163, 163, 180, 199, 229, 259, 271, 297, 309, 358, 388, 431, 439, 442, 472, 491, 532, 542], "q = (1/2, 1/2, 0)": [40, 45, 72, 77, 86, 97, 116, 142, 150, 163, 166, 179, 196, 229, 260, 272, 292, 313, 359, 382, 430, 437, 444, 478, 492, 532, 546]}, "dispersion_cm-1": {"(ζ, 0, 0)": {"ζ = 0": [0, 0, 0, 74, 83, 89, 108, 134, 143, 172, 185, 189, 209, 238, 257, 270, 289, 326, 352, 359, 416, 455, 457, 470, 493, 539, 541], "ζ = 1/2*": [48, 52, 67, 75, 88, 98, 121, 132, 140, 155, 166, 180, 221, 234, 237, 274, 294, 318, 357, 387, 422, 439, 457, 467, 492, 535, 544], "ζ = 1": [29, 53, 69, 73, 93, 100, 125, 130, 141, 160, 175, 178, 194, 221, 221, 284, 287, 322, 359, 374, 428, 439, 452, 483, 494, 520, 558]}, "(0, ζ, 0)": {"ζ = 0": [0, 0, 0, 74, 86, 87, 107, 127, 134, 164, 185, 189, 200, 234, 265, 274, 281, 292, 350, 359, 427, 447, 456, 492, 500, 524, 558], "ζ = 1/2*": [22, 43, 68, 72, 92, 93, 107, 122, 133, 159, 179, 190, 201, 227, 242, 281, 282, 309, 353, 366, 427, 448, 450, 488, 496, 522, 558], "ζ = 1": [29, 53, 69, 73, 93, 100, 125, 130, 141, 160, 175, 178, 194, 221, 221, 284, 287, 322, 359, 374, 428, 439, 452, 483, 494, 520, 558]}, "(0, 0, ζ)": {"ζ = 0": [0, 0, 0, 74, 75, 93, 118, 129, 134, 171, 185, 189, 189, 238, 257, 270, 284, 294, 351, 359, 416, 427, 457, 480, 493, 539, 551], "ζ = 1/4*": [24, 26, 43, 70, 73, 93, 118, 129, 133, 165, 183, 189, 190, 239, 257, 270, 285, 293, 352, 359, 417, 427, 457, 480, 492, 539, 552], "ζ = 1/2": [38, 40, 62, 66, 67, 95, 118, 129, 132, 158, 182, 189, 189, 239, 257, 270, 285, 293, 352, 360, 418, 427, 457, 480, 492, 539, 552]}}, "density_of_states": {"bin_width_cm-1": 40, "percent_of_modes": [2, 12, 11, 10, 10, 7, 6, 7, 4, 4, 6, 8, 4, 7, 0]}, "mean_frequency_cm-1": 258, "mean_frequency_by_element_cm-1": {"Rb": 80, "Cu": 207, "Ga": 250, "F": 297}, "debye_temperature_of_the_mean_frequency_K": 495, "widest_gap_cm-1": 20, "branch_groups": [{"branches": 18, "range_cm-1": [0, 337], "kinetic_energy_percent": {"F": 58, "Rb": 17, "Cu": 13, "Ga": 12}}, {"branches": 2, "range_cm-1": [350, 398], "kinetic_energy_percent": {"F": 95}}, {"branches": 5, "range_cm-1": [416, 500], "kinetic_energy_percent": {"F": 82, "Cu": 11}}, {"branches": 2, "range_cm-1": [520, 561], "kinetic_energy_percent": {"F": 81, "Ga": 17}}], "zero_point_energy_meV_per_atom": 48.0, "vibrational_free_energy_meV_per_atom": {"50 K": 47, "100 K": 44, "200 K": 29, "298 K": 4, "600 K": -110, "1000 K": -318}, "vibrational_entropy_J_per_K_mol_atoms": {"50 K": 3.5, "100 K": 9.4, "200 K": 19.7, "298 K": 27.7, "600 K": 43.6, "1000 K": 56.0}, "isochoric_heat_capacity_J_per_K_mol_atoms": {"50 K": 5.8, "100 K": 11.5, "200 K": 18.3, "298 K": 21.3, "600 K": 23.9, "1000 K": 24.6}, "isochoric_specific_heat_at_298_K_J_per_g_K": 0.576, "mean_on_site_force_constant_N_per_m": {"Rb": 38, "Cu": 231, "Ga": 367, "F": 125}, "rms_displacement_along_one_axis_at_298_K_Å": {"Rb": 0.144, "Cu": 0.119, "Ga": 0.114, "F": 0.148}, "rms_displacement_along_one_axis_at_0_K_Å": {"Rb": 0.053, "Cu": 0.047, "Ga": 0.043, "F": 0.069}, "rms_displacement_by_axis_at_298_K_Å": {"Rb": {"a": 0.154, "b": 0.157, "c": 0.116}, "Cu": {"a": 0.115, "b": 0.103, "c": 0.138}, "Ga": {"a": 0.107, "b": 0.102, "c": 0.132}, "F": {"a": 0.143, "b": 0.141, "c": 0.159}}}, "structure": {"cell": {"a": 5.408, "b": 8.853, "c": 6.088, "beta": 92.11}, "sites": [["Rb", "2a", 0, 0, 0], ["Cu", "2b", 0, 0.6798, 0.5], ["Ga", "2b", 0, 0.3426, 0.5], ["F", "4c", 0.118, 0.5117, 0.6753], ["F", "4c", 0.1572, 0.2114, 0.6961], ["F", "4c", 0.1973, 0.83, 0.658]], "relaxed_in": "r²SCAN", "starting_structure": "a calculated one from the Alexandria database"}, "ground_state": {"method": "r²SCAN", "program": "dft", "energy_above_hull_meV_per_atom": 33, "magnetic_order": "ferromagnetic", "kind_of_order_is_decided_in_this_method": false}, "notes_on_the_results": {"notes": ["For the interpolation, each force constant, apart from the dipoles' part, which is summed by Ewald's method, is shared among its pair's periodic images, with weights that fall as the seventh power of their distance, and the shares are then adjusted to meet Born and Huang's conditions of rotational invariance and zero stress. That leaves the modes at the superlattice's own wavevectors as they were calculated.", "The zone's boundary is listed only where a wave doubles the cell. The softest mode there has 47% of its kinetic energy on F, 23% on Rb, 16% on Ga and 15% on Cu. F moves furthest.", "The forces are those of its calculated ferromagnetic order at 0 K.", "The dispersion's lines are in the reciprocal axes of the conventional cell, and run from Γ up to the wave that doubles the primitive cell. A point with * is interpolated, which is least sure for the lowest branches, and can make a real mode imaginary, or an imaginary one real. At ζ = 0 the longitudinal modes have their shift for that direction.", "The remaining notes are on the crystal's structure and ground state.", "The crystal lies 33 meV per atom above another structure of this formula, one built by analogy with a form of RbCuAlF₆, in space group Pnma.", "The magnetic order is undecided, since the lowest states are too close to rank with confidence.", "Without a U, the gap in r²SCAN of a compound with moments on an open d shell can be several times too narrow."]}, "run_times": {"this_property": ["r²SCAN single point (9 atoms, 192 k-points, spin-polarised): 57 s on 4 vCPUs (Intel Xeon).", "r²SCAN single point, 130 runs (spin-polarised): from 9 s (9 atoms, 192 k-points) to 78 s (18 atoms, 96 k-points) on 16 vCPUs, summing to 68 min.", "PBEsol+U single point, 5 runs (9 atoms, spin-polarised): from 8 s (45 k-points, light settings) to 26 s (252 k-points) on 4 vCPUs (Intel Xeon), summing to 79 s.", "PBEsol+U search for the lowest filling of the orbitals, 2 runs (9 atoms, 3×3×3 k-mesh, spin-polarised, light settings): 8 to 26 s each on 4 vCPUs (Intel Xeon).", "PBEsol+U relaxation (9 atoms, 60 k-points, spin-polarised, 6 steps): 36 s on 4 vCPUs (Intel Xeon).", "PBEsol+U single point with band energies (9 atoms, 252 k-points, bands at 136 k-points, spin-polarised): 21 s on 16 vCPUs (Intel Xeon).", "PBEsol+U single point with band energies (9 atoms, 252 k-points, bands at 21 k-points, spin-polarised): 31 s on 4 vCPUs (Intel Xeon).", "PBEsol+U DFPT permittivity and Born charges with their ground state (9 atoms, 60 k-points, further k-points of its own for the field's response, spin-polarised): 29 s on 16 vCPUs (Intel Xeon).", "phonopy, phonon spectrum and thermal properties from given force constants (9 atoms): 2 s on 4 vCPUs (Intel Xeon).", "phonopy, phonon spectrum and thermal properties from given force constants (9 atoms): 15 s on 1 vCPU (Intel Xeon).", "phonopy, phonon density of states from given force constants (9 atoms): 6 s on 1 vCPU (Intel Xeon).", "phonopy, phonon dispersion from given force constants (9 atoms): 1 s on 1 vCPU (Intel Xeon).", "Together these used 19 vCPU-hours."]}}